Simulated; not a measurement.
{"material": "amorphous Mg₁O₀.₇₃N₀.₁₈ on Si", "family": "amorphous insulators on silicon, germanium and other cubic channels", "design": {"channel": "Si", "host": "Mg", "guest": null, "share": 0.2, "nitrogen": 0.2}, "what": "one periodic stack of amorphous Mg₁O₀.₇₃N₀.₁₈ and Si(001), with two interfaces", "formula": "Mg80N18O69Si88", "method": "A stack is periodic, with two abrupt interfaces on Si(001), and has no native oxide, interlayer, hydrogen or fixed charge. The insulator has just enough extra anions to take the electrons of the faces' cut bonds. The insulator was melted and quenched between the faces by the learned potential PET-MAD, with every mass set to 25 u, under restraints that keep the channel whole, its back bonds free of anions, the anions apart and the film unpolarised. Then r²SCAN relaxed it for up to about eight steps at one k-point, with the channel's inner planes held, and lined up the two sides by the potentials at their atoms. The insulator's edges are medians over 6 cells of the glass alone, which PET-MAD quenched and r²SCAN relaxed. They are from PBE0 with 1/ε∞ of exact exchange, in one snapshot of PET-MAD's zero-point and 300 K vibrations. The channel's edges are HSE06's at r²SCAN's lattice, with the valence edge raised as spin–orbit coupling raises r²SCAN's. The code is our DFT code, but for the channel's lattice and spin–orbit shift and the glass's ε∞, which are VASP's.", "check_against_measurements": {"summary": "This method failed its check, against internal photoemission from one group on 12 channels and photoemission from seven groups on silicon. Between channels, a change in the insulator's conduction edge over the channel's valence edge was 0.68 eV off (root mean square), where 0.5 was allowed and predicting no change gives 0.70. A change of insulator was 0.69 eV off for electrons, against 0.64, and 0.87 for holes, against 0.92. Without silica, both were about twice as far off as predicting no change. Against internal photoemission, the conduction edges of insulators other than silica lay 0.5 eV too low on silicon, on average, and 0.5 eV too high on germanium. Barriers for holes were 0.7 eV too high on average, and Al₂O₃'s and HfO₂'s on silicon 0.9 to 2.3 eV too high. Nine of the alloy channels weren't compared, SiGe among them. The channel's gap, which the barrier for electrons subtracts, is unchecked, as are the density, the permittivity and the bonds.", "properties": {}}, "caveats": ["The potential feels no long-range field, and it sets where the ions near the interface end up, and so the interface's dipole. Melting eight pairs again in r²SCAN moved their mean barriers by up to 0.7 eV, and the standard errors leave that out.", "A stack has a gap if r²SCAN gives it over 0.3 eV at its one k-point. The others are averaged in, and the mean is unsound if they are the majority.", "By our own rule, a cell is partly crystallised if its cations' strongest Bragg peak is over half a perfect crystal's. Glassy ones have 0.15 to 0.4 of it, and some lie between.", "The hybrid's gaps of these glasses can miss those of real films by about 2 eV either way. Silica's is 9.9 eV against a measured 8.9 (Afanas'ev and Stesmans, 2000)."], "against_photoemission": "This very pair wasn't compared. In the check's MgO on Si, the insulator's conduction edge over the channel's valence edge is 0.80 eV below one group's measured value, and the barrier for holes is 0.31 eV above what follows from that group's gap of the insulator. Nitrogen moves the valence edge, and this design may miss by another amount.", "this_stack": {"electron_barrier_ev": 0.641, "hole_barrier_ev": 2.06, "r2scan_gap_at_one_k_point_ev": 1.088}, "mean_of_all_stacks": {"electron_barrier_ev": 0.658, "hole_barrier_ev": 2.044, "percent_with_a_gap": 90.0}, "partly_crystallised": false, "strongest_bragg_peak_of_the_cations": 0.19, "mean_atom_of_the_channel_faces": {"bonds_to_insulator_anions": 2.0, "bonds_to_insulator_cations": 0.312, "bonds_along_the_face": 0.0, "share_with_under_four_bonds": 0.0}, "largest_force_left_ev_angstrom": 0.101, "quench_ps": 14.1, "structure_from_learned_potential": {"lattice_angstrom": [[10.88, 0.0, 0.0], [0.0, 10.88, 0.0], [0.0, 0.0, 33.452]], "sites_fractional": [["Si", 0.0199, 0.0274, 0.4106], ["Si", 0.2131, 0.2329, 0.4111], ["Si", 0.0104, 0.5281, 0.4037], ["Si", 0.23, 0.7254, 0.4052], ["Si", 0.5052, 0.0225, 0.4088], ["Si", 0.7198, 0.2191, 0.4105], ["Si", 0.5293, 0.5249, 0.4043], ["Si", 0.7314, 0.7402, 0.4149], ["Si", 0.1196, 0.3762, 0.3671], ["Si", 0.3588, 0.1244, 0.3681], ["Si", 0.1289, 0.8846, 0.3683], ["Si", 0.3766, 0.6231, 0.3653], ["Si", 0.6328, 0.3735, 0.367], ["Si", 0.8654, 0.1161, 0.3684], ["Si", 0.624, 0.88, 0.3704], ["Si", 0.8665, 0.6377, 0.367], ["Si", 0.9932, 0.2472, 0.3272], ["Si", 0.2501, 0.9991, 0.3246], ["Si", 0.0001, 0.7565, 0.3269], ["Si", 0.2489, 0.4969, 0.3255], ["Si", 0.4956, 0.2502, 0.3276], ["Si", 0.7474, 0.9946, 0.3258], ["Si", 0.5013, 0.755, 0.3268], ["Si", 0.7524, 0.5021, 0.3257], ["Si", 0.125, 0.125, 0.2846], ["Si", 0.375, 0.375, 0.2846], ["Si", 0.125, 0.625, 0.2846], ["Si", 0.375, 0.875, 0.2846], ["Si", 0.625, 0.125, 0.2846], ["Si", 0.875, 0.375, 0.2846], ["Si", 0.625, 0.625, 0.2846], ["Si", 0.875, 0.875, 0.2846], ["Si", 0.0, 0.0, 0.2439], ["Si", 0.25, 0.25, 0.2439], ["Si", 0.0, 0.5, 0.2439], ["Si", 0.25, 0.75, 0.2439], ["Si", 0.5, 0.0, 0.2439], ["Si", 0.75, 0.25, 0.2439], ["Si", 0.5, 0.5, 0.2439], ["Si", 0.75, 0.75, 0.2439], ["Si", 0.125, 0.375, 0.2033], ["Si", 0.375, 0.125, 0.2033], ["Si", 0.125, 0.875, 0.2033], ["Si", 0.375, 0.625, 0.2033], ["Si", 0.625, 0.375, 0.2033], ["Si", 0.875, 0.125, 0.2033], ["Si", 0.625, 0.875, 0.2033], ["Si", 0.875, 0.625, 0.2033], ["Si", 0.0, 0.25, 0.1626], ["Si", 0.25, 0.0, 0.1626], ["Si", 0.0, 0.75, 0.1626], ["Si", 0.25, 0.5, 0.1626], ["Si", 0.5, 0.25, 0.1626], ["Si", 0.75, 0.0, 0.1626], ["Si", 0.5, 0.75, 0.1626], ["Si", 0.75, 0.5, 0.1626], ["Si", 0.125, 0.125, 0.122], ["Si", 0.375, 0.375, 0.122], ["Si", 0.125, 0.625, 0.122], ["Si", 0.375, 0.875, 0.122], ["Si", 0.625, 0.125, 0.122], ["Si", 0.875, 0.375, 0.122], ["Si", 0.625, 0.625, 0.122], ["Si", 0.875, 0.875, 0.122], ["Si", 0.0027, 0.9985, 0.0807], ["Si", 0.257, 0.2448, 0.0795], ["Si", 0.0063, 0.4944, 0.084], ["Si", 0.2498, 0.7494, 0.0823], ["Si", 0.504, 0.9969, 0.0794], ["Si", 0.7489, 0.2543, 0.0823], ["Si", 0.506, 0.4948, 0.0806], ["Si", 0.7552, 0.7461, 0.0804], ["Si", 0.1252, 0.3712, 0.0425], ["Si", 0.3891, 0.127, 0.0357], ["Si", 0.1318, 0.8764, 0.0395], ["Si", 0.3726, 0.6169, 0.0441], ["Si", 0.6385, 0.3792, 0.0372], ["Si", 0.8795, 0.135, 0.0436], ["Si", 0.6273, 0.8645, 0.0382], ["Si", 0.8981, 0.6258, 0.0433], ["Si", 0.9835, 0.2733, 1.0], ["Si", 0.2743, 0.9812, 0.9987], ["Si", 0.0514, 0.7125, 0.9996], ["Si", 0.2425, 0.4975, 0.0013], ["Si", 0.5516, 0.224, 0.9951], ["Si", 0.7534, 0.0113, 0.0058], ["Si", 0.4641, 0.7599, 0.001], ["Si", 0.7865, 0.5026, 0.0006], ["O", 0.0545, 0.4539, 0.5744], ["O", 0.1607, 0.8638, 0.8154], ["O", 0.7983, 0.5806, 0.5338], ["O", 0.9449, 0.7505, 0.7668], ["N", 0.7529, 0.6301, 0.636], ["O", 0.0413, 0.6645, 0.6544], ["Mg", 0.8707, 0.7754, 0.6464], ["Mg", 0.1307, 0.5075, 0.6259], ["Mg", 0.9181, 0.2699, 0.6281], ["Mg", 0.1073, 0.8125, 0.4784], ["O", 0.2889, 0.4955, 0.5167], ["N", 0.5158, 0.6282, 0.6882], ["N", 0.8276, 0.3426, 0.8879], ["Mg", 0.3006, 0.3136, 0.5051], ["Mg", 0.9624, 0.3681, 0.9261], ["N", 0.8919, 0.4879, 0.8055], ["Mg", 0.8089, 0.8951, 0.8763], ["O", 0.6871, 0.3266, 0.7448], ["Mg", 0.9644, 0.5728, 0.7569], ["Mg", 0.9984, 0.324, 0.7981], ["Mg", 0.3744, 0.8622, 0.491], ["Mg", 0.3536, 0.8501, 0.5914], ["Mg", 0.6834, 0.6279, 0.5788], ["O", 0.8015, 0.2935, 0.5807], ["Mg", 0.8666, 0.8847, 0.7395], ["O", 0.5188, 0.5725, 0.5956], ["N", 0.4536, 0.7631, 0.8301], ["Mg", 0.0723, 0.655, 0.9172], ["O", 0.6978, 0.6604, 0.7712], ["Mg", 0.6271, 0.977, 0.7195], ["O", 0.3545, 0.1669, 0.6043], ["O", 0.0227, 0.6967, 0.5146], ["Mg", 0.8312, 0.7113, 0.811], ["Mg", 0.1101, 0.2976, 0.6987], ["Mg", 0.9364, 0.5186, 0.8607], ["Mg", 0.1445, 0.5811, 0.5425], ["Mg", 0.4775, 0.1392, 0.8707], ["N", 0.036, 0.2202, 0.9559], ["Mg", 0.558, 0.0846, 0.4845], ["Mg", 0.3657, 0.591, 0.4728], ["O", 0.6776, 0.8125, 0.9152], ["N", 0.2559, 0.6701, 0.5895], ["Mg", 0.3874, 0.6304, 0.6349], ["O", 0.602, 0.0967, 0.5979], ["Mg", 0.1956, 0.1068, 0.6261], ["O", 0.0728, 0.4817, 0.8973], ["Mg", 0.7039, 0.6535, 0.7132], ["O", 0.4752, 0.6674, 0.9615], ["O", 0.4683, 0.2296, 0.5076], ["O", 0.5006, 0.8833, 0.7476], ["O", 0.9809, 0.7559, 0.9586], ["Mg", 0.094, 0.0753, 0.4905], ["Mg", 0.9016, 0.5402, 0.6607], ["Mg", 0.5814, 0.7779, 0.788], ["Mg", 0.0737, 0.276, 0.557], ["N", 0.5854, 0.1503, 0.4266], ["Mg", 0.2249, 0.2371, 0.9437], ["O", 0.5235, 0.1071, 0.695], ["O", 0.1132, 0.6335, 0.4165], ["O", 0.709, 0.862, 0.8279], ["Mg", 0.4799, 0.0434, 0.6401], ["Mg", 0.642, 0.7238, 0.5014], ["Mg", 0.6878, 0.4249, 0.86], ["O", 0.209, 0.9359, 0.5026], ["O", 0.8314, 0.9576, 0.9679], ["O", 0.1738, 0.3292, 0.8138], ["O", 0.4641, 0.7008, 0.5082], ["N", 0.4528, 0.8575, 0.6427], ["O", 0.2954, 0.5455, 0.836], ["O", 0.2175, 0.0449, 0.9566], ["O", 0.9472, 0.0304, 0.5255], ["Mg", 0.8251, 0.1739, 0.5301], ["Mg", 0.2653, 0.0342, 0.5467], ["O", 0.55, 0.5056, 0.8931], ["O", 0.7513, 0.8353, 0.6921], ["Mg", 0.8883, 0.6176, 0.4816], ["O", 0.0117, 0.3956, 0.6591], ["O", 0.5346, 0.3438, 0.6516], ["O", 0.7777, 0.2582, 0.6659], ["O", 0.1897, 0.9486, 0.5949], ["Mg", 0.611, 0.6364, 0.9268], ["Mg", 0.8816, 0.1528, 0.8649], ["O", 0.0378, 0.1623, 0.6028], ["Mg", 0.0653, 0.8501, 0.8664], ["O", 0.1469, 0.5877, 0.7503], ["O", 0.9909, 0.9419, 0.4507], ["Mg", 0.6021, 0.5113, 0.6454], ["Mg", 0.6108, 0.7645, 0.6513], ["O", 0.884, 0.3912, 0.9841], ["Mg", 0.4155, 0.4802, 0.7089], ["O", 0.9492, 0.8409, 0.5985], ["Mg", 0.6202, 0.2565, 0.6962], ["O", 0.2774, 0.4972, 0.6648], ["Mg", 0.2794, 0.732, 0.8446], ["N", 0.0883, 0.1576, 0.4328], ["O", 0.5494, 0.2768, 0.9492], ["Mg", 0.1225, 0.7787, 0.7643], ["Mg", 0.8827, 0.7478, 0.5525], ["Mg", 0.1778, 0.0046, 0.7148], ["O", 0.8409, 0.5286, 0.7153], ["O", 0.4641, 0.9846, 0.9009], ["O", 0.3053, 0.4054, 0.9676], ["Mg", 0.1739, 0.6463, 0.6959], ["N", 0.7788, 0.7699, 0.4625], ["O", 0.6461, 0.1016, 0.9826], ["Mg", 0.4735, 0.1565, 0.5612], ["Mg", 0.3978, 0.9635, 0.7901], ["Mg", 0.7066, 0.2378, 0.9174], ["N", 0.7014, 0.0844, 0.881], ["N", 0.377, 0.3466, 0.7509], ["O", 0.9545, 0.4843, 0.4469], ["Mg", 0.2991, 0.7039, 0.9469], ["Mg", 0.2494, 0.4704, 0.7829], ["O", 0.9266, 0.7185, 0.8684], ["O", 0.7454, 0.5974, 0.9649], ["O", 0.2268, 0.8171, 0.7139], ["Mg", 0.3109, 0.2225, 0.7971], ["Mg", 0.0036, 0.0339, 0.9433], ["Mg", 0.7264, 0.4815, 0.7761], ["Mg", 0.6255, 0.9553, 0.5604], ["O", 0.2741, 0.7451, 0.4524], ["Mg", 0.3076, 0.9285, 0.919], ["O", 0.7543, 0.0241, 0.758], ["Mg", 0.0101, 0.9987, 0.5783], ["O", 0.7001, 0.7945, 0.554], ["O", 0.9498, 0.3004, 0.5154], ["Mg", 0.9029, 0.1251, 0.7569], ["O", 0.4661, 0.9604, 0.4521], ["O", 0.3275, 0.2812, 0.8948], ["N", 0.3622, 0.8636, 0.9808], ["N", 0.1599, 0.6145, 0.9792], ["O", 0.589, 0.4458, 0.814], ["Mg", 0.3975, 0.5958, 0.5533], ["Mg", 0.5568, 0.8565, 0.8672], ["Mg", 0.5429, 0.3036, 0.7815], ["O", 0.2962, 0.2907, 0.4467], ["Mg", 0.1171, 0.7794, 0.6106], ["O", 0.6226, 0.6326, 0.4209], ["Mg", 0.477, 0.2933, 0.4502], ["O", 0.4366, 0.9668, 0.546], ["Mg", 0.4372, 0.3967, 0.9247], ["Mg", 0.6726, 0.2471, 0.6177], ["O", 0.0186, 0.989, 0.742], ["Mg", 0.1003, 0.0279, 0.7952], ["Mg", 0.8809, 0.4288, 0.5508], ["Mg", 0.3575, 0.2942, 0.6466], ["O", 0.196, 0.1876, 0.5277], ["Mg", 0.8423, 0.3494, 0.7127], ["Mg", 0.2151, 0.4085, 0.8649], ["O", 0.7922, 0.2536, 0.4508], ["Mg", 0.3688, 0.1698, 0.7232], ["O", 0.9657, 0.9897, 0.8878], ["N", 0.4871, 0.1324, 0.8102], ["Mg", 0.8077, 0.7747, 0.9553], ["N", 0.2329, 0.1668, 0.6815], ["O", 0.4718, 0.4715, 0.4459], ["O", 0.9826, 0.2789, 0.7396], ["O", 0.2623, 0.0697, 0.7663], ["Mg", 0.9568, 0.3067, 0.4583], ["Mg", 0.4753, 0.5684, 0.8385], ["O", 0.9629, 0.1458, 0.8126], ["Mg", 0.6688, 0.0444, 0.813], ["Mg", 0.8351, 0.9445, 0.485], ["Mg", 0.4106, 0.804, 0.7025], ["Mg", 0.6244, 0.9904, 0.9288], ["N", 0.2089, 0.7782, 0.9004], ["O", 0.7013, 0.0429, 0.514]]}, "structure_after_r2scan": {"lattice_angstrom": [[10.88, 0.0, 0.0], [0.0, 10.88, 0.0], [0.0, 0.0, 33.452]], "sites_fractional": [["Si", 0.0183, 0.0277, 0.4091], ["Si", 0.213, 0.233, 0.4098], ["Si", 0.01, 0.5272, 0.4022], ["Si", 0.2282, 0.727, 0.4036], ["Si", 0.5042, 0.0229, 0.4076], ["Si", 0.7179, 0.2215, 0.4089], ["Si", 0.5274, 0.5265, 0.4028], ["Si", 0.7313, 0.7404, 0.4129], ["Si", 0.12, 0.3761, 0.3663], ["Si", 0.3575, 0.1234, 0.3677], ["Si", 0.1278, 0.8861, 0.3674], ["Si", 0.3751, 0.6249, 0.3643], ["Si", 0.6308, 0.3747, 0.366], ["Si", 0.8637, 0.1166, 0.3679], ["Si", 0.6241, 0.8817, 0.3697], ["Si", 0.8659, 0.6371, 0.3661], ["Si", 0.9935, 0.2467, 0.3268], ["Si", 0.2501, 0.9991, 0.3238], ["Si", 0.0004, 0.7559, 0.3263], ["Si", 0.2486, 0.497, 0.3249], ["Si", 0.4949, 0.2493, 0.3271], ["Si", 0.7475, 0.9953, 0.325], ["Si", 0.5021, 0.7554, 0.3262], ["Si", 0.7518, 0.5021, 0.325], ["Si", 0.125, 0.125, 0.2846], ["Si", 0.375, 0.375, 0.2846], ["Si", 0.125, 0.625, 0.2846], ["Si", 0.375, 0.875, 0.2846], ["Si", 0.625, 0.125, 0.2846], ["Si", 0.875, 0.375, 0.2846], ["Si", 0.625, 0.625, 0.2846], ["Si", 0.875, 0.875, 0.2846], ["Si", 0.0, 0.0, 0.2439], ["Si", 0.25, 0.25, 0.2439], ["Si", 0.0, 0.5, 0.2439], ["Si", 0.25, 0.75, 0.2439], ["Si", 0.5, 0.0, 0.2439], ["Si", 0.75, 0.25, 0.2439], ["Si", 0.5, 0.5, 0.2439], ["Si", 0.75, 0.75, 0.2439], ["Si", 0.125, 0.375, 0.2033], ["Si", 0.375, 0.125, 0.2033], ["Si", 0.125, 0.875, 0.2033], ["Si", 0.375, 0.625, 0.2033], ["Si", 0.625, 0.375, 0.2033], ["Si", 0.875, 0.125, 0.2033], ["Si", 0.625, 0.875, 0.2033], ["Si", 0.875, 0.625, 0.2033], ["Si", 0.0, 0.25, 0.1626], ["Si", 0.25, 0.0, 0.1626], ["Si", 0.0, 0.75, 0.1626], ["Si", 0.25, 0.5, 0.1626], ["Si", 0.5, 0.25, 0.1626], ["Si", 0.75, 0.0, 0.1626], ["Si", 0.5, 0.75, 0.1626], ["Si", 0.75, 0.5, 0.1626], ["Si", 0.125, 0.125, 0.122], ["Si", 0.375, 0.375, 0.122], ["Si", 0.125, 0.625, 0.122], ["Si", 0.375, 0.875, 0.122], ["Si", 0.625, 0.125, 0.122], ["Si", 0.875, 0.375, 0.122], ["Si", 0.625, 0.625, 0.122], ["Si", 0.875, 0.875, 0.122], ["Si", 0.0015, 0.9987, 0.0804], ["Si", 0.2555, 0.2453, 0.0794], ["Si", 0.005, 0.4947, 0.0837], ["Si", 0.2488, 0.7496, 0.0817], ["Si", 0.5023, 0.998, 0.0792], ["Si", 0.7485, 0.254, 0.0817], ["Si", 0.5045, 0.4955, 0.0803], ["Si", 0.7538, 0.7473, 0.0803], ["Si", 0.1215, 0.3691, 0.0418], ["Si", 0.384, 0.1254, 0.0349], ["Si", 0.1276, 0.8754, 0.0385], ["Si", 0.3708, 0.6169, 0.0431], ["Si", 0.6346, 0.3773, 0.0363], ["Si", 0.8774, 0.1335, 0.0423], ["Si", 0.6248, 0.8651, 0.0376], ["Si", 0.8936, 0.625, 0.0431], ["Si", 0.9793, 0.2722, 0.9982], ["Si", 0.2697, 0.9796, 0.9974], ["Si", 0.0446, 0.7123, 0.9991], ["Si", 0.2378, 0.4973, 0.0011], ["Si", 0.5446, 0.222, 0.9942], ["Si", 0.7485, 0.0122, 0.0044], ["Si", 0.4623, 0.7613, 0.0001], ["Si", 0.7841, 0.4987, 0.0004], ["O", 0.0529, 0.4491, 0.5721], ["O", 0.1482, 0.8542, 0.8141], ["O", 0.797, 0.575, 0.5323], ["O", 0.9359, 0.7431, 0.7623], ["N", 0.748, 0.6215, 0.633], ["O", 0.0371, 0.6552, 0.6517], ["Mg", 0.8642, 0.7663, 0.6439], ["Mg", 0.1263, 0.4986, 0.624], ["Mg", 0.9141, 0.2609, 0.6273], ["Mg", 0.1031, 0.8123, 0.4772], ["O", 0.2857, 0.4942, 0.5145], ["N", 0.508, 0.6211, 0.6851], ["N", 0.8111, 0.3195, 0.8876], ["Mg", 0.2985, 0.3122, 0.5037], ["Mg", 0.9478, 0.3627, 0.9231], ["N", 0.8863, 0.4803, 0.8031], ["Mg", 0.8012, 0.8815, 0.8739], ["O", 0.6777, 0.3229, 0.7435], ["Mg", 0.9565, 0.5647, 0.7543], ["Mg", 0.9873, 0.3158, 0.7978], ["Mg", 0.3709, 0.8633, 0.4892], ["Mg", 0.3495, 0.8454, 0.5903], ["Mg", 0.678, 0.6216, 0.5762], ["O", 0.7984, 0.2887, 0.58], ["Mg", 0.86, 0.8795, 0.7353], ["O", 0.5138, 0.5635, 0.5927], ["N", 0.4428, 0.7545, 0.8266], ["Mg", 0.0752, 0.6437, 0.9205], ["O", 0.688, 0.6503, 0.7685], ["Mg", 0.6173, 0.9695, 0.7169], ["O", 0.348, 0.1668, 0.6029], ["O", 0.0198, 0.695, 0.5131], ["Mg", 0.8195, 0.7115, 0.8066], ["Mg", 0.1042, 0.2911, 0.698], ["Mg", 0.9362, 0.5365, 0.8559], ["Mg", 0.1415, 0.5785, 0.541], ["Mg", 0.4935, 0.1153, 0.8664], ["N", 0.028, 0.2182, 0.9537], ["Mg", 0.5568, 0.0853, 0.4832], ["Mg", 0.3618, 0.5912, 0.471], ["O", 0.6734, 0.7999, 0.9131], ["N", 0.2526, 0.6665, 0.5877], ["Mg", 0.3814, 0.6192, 0.6326], ["O", 0.5974, 0.0935, 0.5967], ["Mg", 0.1908, 0.102, 0.625], ["O", 0.0569, 0.4813, 0.8949], ["Mg", 0.6981, 0.6442, 0.7109], ["O", 0.4742, 0.6695, 0.9606], ["O", 0.4678, 0.2306, 0.5066], ["O", 0.4918, 0.8754, 0.7448], ["O", 0.9738, 0.7509, 0.9573], ["Mg", 0.0906, 0.074, 0.489], ["Mg", 0.8968, 0.5308, 0.6579], ["Mg", 0.5695, 0.7666, 0.7846], ["Mg", 0.0713, 0.2709, 0.5557], ["N", 0.5844, 0.1508, 0.4248], ["Mg", 0.2154, 0.2355, 0.9433], ["O", 0.5156, 0.1023, 0.6936], ["O", 0.1123, 0.6336, 0.4141], ["O", 0.6992, 0.8529, 0.8242], ["Mg", 0.4727, 0.0421, 0.6386], ["Mg", 0.6362, 0.7272, 0.4992], ["Mg", 0.6767, 0.4141, 0.8619], ["O", 0.2056, 0.9351, 0.5009], ["O", 0.8215, 0.9551, 0.9657], ["O", 0.1631, 0.3207, 0.8123], ["O", 0.4595, 0.7013, 0.5064], ["N", 0.4503, 0.856, 0.6406], ["O", 0.2839, 0.5384, 0.8343], ["O", 0.2097, 0.0401, 0.9551], ["O", 0.9443, 0.025, 0.5243], ["Mg", 0.8227, 0.1683, 0.5301], ["Mg", 0.2612, 0.0317, 0.5455], ["O", 0.5391, 0.5011, 0.8924], ["O", 0.7451, 0.8278, 0.6891], ["Mg", 0.8855, 0.6148, 0.4802], ["O", 0.0092, 0.3873, 0.6567], ["O", 0.53, 0.3378, 0.6505], ["O", 0.7733, 0.2493, 0.6651], ["O", 0.1859, 0.9438, 0.5935], ["Mg", 0.6071, 0.6263, 0.9266], ["Mg", 0.8666, 0.1415, 0.864], ["O", 0.0331, 0.1554, 0.6009], ["Mg", 0.0564, 0.8421, 0.8662], ["O", 0.1393, 0.5786, 0.7479], ["O", 0.9883, 0.9424, 0.4492], ["Mg", 0.5967, 0.5052, 0.6431], ["Mg", 0.6047, 0.7583, 0.6493], ["O", 0.8822, 0.3907, 0.9828], ["Mg", 0.4109, 0.4725, 0.7075], ["O", 0.9455, 0.8338, 0.5969], ["Mg", 0.6142, 0.2493, 0.6952], ["O", 0.2752, 0.4819, 0.6613], ["Mg", 0.2704, 0.7245, 0.8438], ["N", 0.0878, 0.1569, 0.4307], ["O", 0.5353, 0.2716, 0.9479], ["Mg", 0.1143, 0.7694, 0.7626], ["Mg", 0.8781, 0.7433, 0.5507], ["Mg", 0.1713, 0.9982, 0.7137], ["O", 0.8361, 0.5218, 0.7121], ["O", 0.4561, 0.9684, 0.8978], ["O", 0.2986, 0.4078, 0.9667], ["Mg", 0.1661, 0.6387, 0.694], ["N", 0.7774, 0.7683, 0.4609], ["O", 0.6426, 0.1025, 0.98], ["Mg", 0.4691, 0.1555, 0.5602], ["Mg", 0.3902, 0.953, 0.7883], ["Mg", 0.6948, 0.2172, 0.9192], ["N", 0.685, 0.0696, 0.8787], ["N", 0.3682, 0.3402, 0.7495], ["O", 0.9568, 0.4835, 0.4459], ["Mg", 0.297, 0.7028, 0.9476], ["Mg", 0.2402, 0.4613, 0.7814], ["O", 0.9124, 0.7213, 0.8617], ["O", 0.7432, 0.59, 0.9636], ["O", 0.2186, 0.8091, 0.7115], ["Mg", 0.3024, 0.2139, 0.797], ["Mg", 0.9961, 0.0312, 0.9421], ["Mg", 0.7169, 0.4736, 0.777], ["Mg", 0.6199, 0.9517, 0.5591], ["O", 0.2715, 0.7456, 0.4508], ["Mg", 0.2987, 0.9242, 0.9177], ["O", 0.7473, 0.0169, 0.7542], ["Mg", 0.007, 0.9912, 0.5769], ["O", 0.6956, 0.7904, 0.5522], ["O", 0.9469, 0.2935, 0.5142], ["Mg", 0.8956, 0.1183, 0.7547], ["O", 0.4666, 0.9595, 0.4508], ["O", 0.3057, 0.2853, 0.8942], ["N", 0.3609, 0.8644, 0.9794], ["N", 0.1544, 0.6142, 0.9792], ["O", 0.5807, 0.4356, 0.8143], ["Mg", 0.3934, 0.5949, 0.5511], ["Mg", 0.5493, 0.8425, 0.8646], ["Mg", 0.5337, 0.2966, 0.7805], ["O", 0.2967, 0.2903, 0.4454], ["Mg", 0.1137, 0.7733, 0.6094], ["O", 0.6217, 0.6339, 0.4184], ["Mg", 0.4777, 0.2957, 0.4491], ["O", 0.4327, 0.966, 0.5444], ["Mg", 0.4241, 0.3913, 0.9228], ["Mg", 0.6679, 0.2431, 0.6168], ["O", 0.0106, 0.9832, 0.7397], ["Mg", 0.0893, 0.0189, 0.7938], ["Mg", 0.8787, 0.4233, 0.5495], ["Mg", 0.3497, 0.2935, 0.6459], ["O", 0.1938, 0.1854, 0.5258], ["Mg", 0.8335, 0.3439, 0.7121], ["Mg", 0.2008, 0.4034, 0.8637], ["O", 0.7898, 0.2577, 0.4491], ["Mg", 0.3618, 0.1637, 0.7226], ["O", 0.9558, 0.9825, 0.8867], ["N", 0.4821, 0.1214, 0.8062], ["Mg", 0.8, 0.77, 0.9562], ["N", 0.2262, 0.1593, 0.6806], ["O", 0.4721, 0.4738, 0.4448], ["O", 0.9744, 0.2728, 0.7382], ["O", 0.2527, 0.0611, 0.7658], ["Mg", 0.9554, 0.3056, 0.4571], ["Mg", 0.4645, 0.5596, 0.8378], ["O", 0.9493, 0.1357, 0.8109], ["Mg", 0.6642, 0.0321, 0.8089], ["Mg", 0.8323, 0.9427, 0.4834], ["Mg", 0.4035, 0.7976, 0.6996], ["Mg", 0.6136, 0.9724, 0.9279], ["N", 0.2023, 0.7703, 0.8998], ["O", 0.6986, 0.0396, 0.5128]]}, "definitions": "The barrier for holes is the channel's valence edge less the insulator's, and that for electrons is the insulator's conduction edge less the channel's. By our own rule, the glass's valence edge passes over one filled level for every 20 anions, which in oxides usually puts it 0.2 to 0.7 eV under the highest, and with nitrogen can put it further. Its conduction edge passes over up to as many empty levels that are spread over fewer than ten atoms.", "run_times": ["r²SCAN and HSE06 on the channel's crystal in our DFT code (8 atoms): 26 s on 16 vCPUs (Intel Xeon).", "melt, quench and vibrations of the glass with PET-MAD, 6 runs (136 atoms): 2,658 to 3,147 s each on 4 vCPUs (AMD EPYC).", "r²SCAN relaxation of the glass in our DFT code, 6 runs (136 atoms): 67 to 724 s each on 16 vCPUs (AMD EPYC, Intel Xeon).", "levels of the glass in our DFT code, once with HSE06 and twice with dielectric-dependent PBE0, 6 runs (136 atoms): 313 to 885 s each on 16 vCPUs (AMD EPYC, Intel Xeon).", "melt and quench of the insulator on the channel with PET-MAD, 10 runs (255 atoms): 695 to 2,372 s each on 16 vCPUs (AMD EPYC, Intel Xeon).", "r²SCAN relaxation of the stack in our DFT code, 10 runs (255 atoms): 102 to 274 s each on 16 vCPUs (AMD EPYC, Intel Xeon)."]}